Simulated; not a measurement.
{"formula": "TiNbCu2Ge4", "space_group": "P4mm", "property": "optical response and colour of a metal", "method": {"name": "r²SCAN", "program": "dft", "known_error": "In our tests on 21 metals, its reflectance near 633 nm missed the measured one by 4 percentage points in the median, but by 19 to 28 in copper, TiN and AuAl₂, and in an earlier test by 38 in VN."}, "notes": ["The spectrum is that of independent particles, without local fields or spin–orbit coupling. The free electrons' damping isn't calculated, but taken as 0.1 eV. The transitions between bands are smeared by 0.1 eV, and their lifetimes, which would smooth peaks and dips, are left out.", "A reflectance is a flat surface's at normal incidence, and the colour is that of its mirror reflection in daylight. They and ε are means over polarisations. The film is free-standing and has that mean ε, and the sunlight is AM1.5G. The sphere is far smaller than the wavelength, and a value for a range is a mean over photon energy.", "r²SCAN puts the filled d bands of Cu too high, so any transitions from them begin too low, in a true metal by some tenths of an eV.", "The lowest plasmon is taken as the first energy at which ε₁ rises through zero with an ε₂ under 2, or under 5 if that zero is sharp. The strongest peak of energy loss can lie far higher. Over 8 eV ε₁ often grazes zero, so the plasmon can be many eV wide, and another zero could have counted. Its energy hasn't been tested against measurement."], "structure": {"cell": {"a": 3.664, "c": 8.931}, "sites": [["Ti", "1a", 0, 0, 0], ["Nb", "1b", 0.5, 0.5, 0.4597], ["Cu", "2c", 0.5, 0, 0.736], ["Ge", "1a", 0, 0, 0.5525], ["Ge", "1b", 0.5, 0.5, 0.9197], ["Ge", "2c", 0.5, 0, 0.2285]], "relaxed_in": "r²SCAN", "starting_structure": "a calculated one from the Open Quantum Materials Database"}, "values": {"unscreened_plasma_energy_of_free_electrons_eV": 2.99, "least_unscreened_plasma_energy_over_polarisations_eV": 1.72, "polarisation_of_plasmon_and_onset": "across c", "lowest_plasmon_eV": 18.42, "interband_onset_eV": null, "reflectance_percent": {"450 nm": 53, "550 nm": 55, "633 nm": 57, "650 nm": 58}, "permittivity_at_633_nm": {"ε1": 3.9, "ε2": 28}, "interband_ε2": {"0.5 eV": 26, "0.75 eV": 32, "1 eV": 28, "1.25 eV": 29, "1.5 eV": 37, "2 eV": 26, "3 eV": 20, "5 eV": 13}, "colour_CIELAB": {"L*": 79, "a*": 0, "b*": 1, "C*": 1}, "sunlight_absorbed_by_an_opaque_piece_percent": 44, "daylight_through_a_10_nm_film_percent": 17, "width_of_hyperbolic_range_eV": 0.0, "absorption_of_a_small_sphere_in_water_um2_per_um3": {"400 to 700 nm": 10, "700 to 1350 nm": 3.0}, "mean_interband_ε2_from_800_to_2500_nm": 31}, "ground_state": {"method": "r²SCAN", "program": "dft", "energy_above_hull_meV_per_atom": 0, "magnetic_order": "none"}, "notes_on_the_results": {"notes": ["The free electrons' plasma energy is 2.99 eV (3.5 across c and 1.7 along c). The plasmon is given for light polarised across c, where the crystal conducts best. That polarisation's ε₁ first rises through zero at 0.52 eV, but with an ε₂ of 30 that is too damped to count as a plasmon. The lowest zero that is sharp, or has little loss, is the plasmon at 18.42 eV.", "Up to 8 eV, the mean ε₂ of the transitions between bands has a local peak of 37 at 1.6 eV. For light polarised across c, the ε₂ of the transitions between bands is already over 1 at 0.3 eV, the lowest energy that is looked at, so no onset is given. A clear window, in which it stays under 1 just above the plasmon, is looked for only where the plasmon lies under 5 eV.", "At 633 nm, depending on the polarisation, it reflects 56% across c and 59% along c, a contrast of 3 points.", "The absorption of a small sphere of it in water has no strong, clear peak between 0.5 and 5 eV, but rises to 41 μm² per μm³ by 5 eV. The sphere's plasmon needs ε₁ near −3.5 and a small ε₂.", "From 0.3 eV, the lowest energy that is looked at, to 0.52 eV, ε₁ is negative for one polarisation and positive for another, and that is the widest of several such stretches. But to count as hyperbolic it has to be larger in size than ε₂ in both, and no such range is 0.05 eV wide. Within that stretch it comes nearest at 0.33 eV, where ε is −50 + 55i across c and 34 + 36i along c."]}, "run_times": {"this_property": ["r²SCAN single point with independent-particle optics (8 atoms, 486 k-points, 107 bands, k·p interpolation between the k-points): 80 s on 4 vCPUs (AMD EPYC)."]}}